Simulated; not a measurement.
{"material": "bilayer BiOI", "family": "bilayers of layered halides, oxides and other crystals", "design": {"layer": "BiOI"}, "joint": "bilayer BiOI", "method": "Two layers in vacuum, at 0 K, with their atoms and lattice relaxed in r²SCAN+rVV10 (PAW, 500 eV, and 700 eV for the lattice). They are also pressed up to 1.2 Å closer and relaxed again, and the lower minimum is kept. Stiffnesses are those between the layers' centres of mass, with each plane of atoms free to move as a whole, and that for shear is the mean of two directions. The parted layers keep the joint's lattice. Where a crystal has two unlike gaps that alternate, only one is calculated. Band gaps are found on a k-mesh, where any spin–orbit shift is r²SCAN's, and any shift to HSE06 is interpolated from a mesh that may be coarser. Energies and forces have no spin–orbit coupling or dipole correction. No other stacking, magnetic order or charge-density wave is sought.", "check_against_measurements": {"summary": "The gap was compared with those of 43 bulk crystals (Crystallography Open Database), 36 of them with halogens outermost. On the 40 that gave a value it was 0.02 Å too wide on average, and 0.11 Å off in a change between two of them, against 1.0 Å for predicting none. Only three had gaps under 2 Å, which came out about 0.16 Å too narrow, and without them the error is 0.09 Å against 0.46. All but one had at most 8 atoms in a layer's cell, as only half of the list does. The comparison leaves out hydroxides, which are unchecked, and five layers with pnictogens outermost that had been compared earlier, one of which was 1.1 Å wider than its bulk crystal. The stiffnesses were compared with 13 crystals' each, nearly all from a bulk crystal's elastic constants or vibrations, which needn't be a bilayer's. A change in the shear stiffness was off by a factor of 2.3, against 2.7 for predicting none, and one in the normal stiffness by a factor of 2.6, which is no better than predicting none. Without that same pnictogen the factors are 1.5 and 1.9. The work of separation is unchecked.", "properties": {"gap between the layers": {"bar": "met", "least_change_taken_as_resolved": "0.35 Å"}}, "failed": {"normal stiffness": "an error in a change of 0.96 in the logarithm, against a bar of 0.25 and 0.88 for predicting no change"}}, "start": "The layers began as they lie in a measured crystal, of space group 129 (the Crystallography Open Database's entry 4341500; Kandanapitiye et al., Inorganic Chemistry, 2014). Their gap began at 3.04 Å. Once relaxed, they were pressed 1.2 Å closer and relaxed again, which led to the same energy, within 0.002 J/m².", "spins": "The calculation has no spin polarisation.", "k_mesh": [14, 14], "values": {"normal_stiffness_GPa_per_nm": 35.3, "breathing_mode_per_cm": 16.4, "breathing_mode_share_of_rigid_motion": 0.99, "shear_stiffness_GPa_per_nm": 14.6, "shear_modes_per_cm": [10.5, 10.5], "gap_between_outermost_nuclei_angstrom": 3.134, "nearest_atoms": "I–I", "nearest_distance_angstrom": 4.22, "work_of_separation_J_per_m2": 0.274, "rigid_pull_angstrom_and_J_per_m2": [[-0.3625, 0.0371], [-0.1825, 0.0081], [-0.0025, 0.0], [0.1775, 0.0057], [0.3575, 0.02], [0.5375, 0.039], [0.7175, 0.06], [0.8975, 0.0813], [1.0775, 0.1017]], "one_layer_as_it_lies_in_the_joint": {"method": "HSE06 plus r²SCAN's spin–orbit shift", "band_gap_eV": 1.98}, "bilayer": {"method": "HSE06 plus r²SCAN's spin–orbit shift", "band_gap_eV": 1.98}}, "structure_before_relaxing": {"lattice_angstrom": [[3.994, 0.0, 0.0], [0.0, 3.994, 0.0], [0.0, 0.0, 30.24]], "symbols": ["Bi", "Bi", "O", "I", "O", "I", "Bi", "Bi", "O", "I", "O", "I"], "positions_angstrom": [[1.997, 0.0, 11.766], [0.0, 1.997, 9.319], [1.997, 1.997, 10.542], [0.0, 1.997, 13.601], [0.0, 0.0, 10.542], [1.997, 0.0, 7.484], [1.997, 0.0, 20.921], [0.0, 1.997, 18.474], [1.997, 1.997, 19.698], [0.0, 1.997, 22.756], [0.0, 0.0, 19.698], [1.997, 0.0, 16.639]], "layer": [0, 0, 0, 0, 0, 0, 1, 1, 1, 1, 1, 1]}, "structure": {"lattice_angstrom": [[3.987, 0.0, 0.0], [0.0, 3.987, 0.0], [0.0, 0.0, 30.24]], "symbols": ["Bi", "Bi", "O", "I", "O", "I", "Bi", "Bi", "O", "I", "O", "I"], "positions_angstrom": [[1.994, 0.0, 11.711], [0.0, 1.994, 9.272], [1.994, 1.994, 10.491], [0.0, 1.994, 13.554], [0.0, 0.0, 10.491], [1.994, 0.0, 7.419], [1.994, 0.0, 20.971], [0.0, 1.994, 18.532], [1.994, 1.994, 19.751], [0.0, 1.994, 22.823], [0.0, 0.0, 19.751], [1.994, 0.0, 16.688]], "layer": [0, 0, 0, 0, 0, 0, 1, 1, 1, 1, 1, 1]}, "run_times": ["r²SCAN+rVV10 relaxation of the lattice in the DFT code, 2 runs (12 atoms): 67 to 142 s each on 16 vCPUs (AMD EPYC).", "r²SCAN+rVV10 relaxation (12 atoms): 9 s on 16 vCPUs (AMD EPYC).", "r²SCAN+rVV10 relaxation, 2 runs (6 atoms): 61 s each on 4 vCPUs (AMD EPYC).", "r²SCAN+rVV10 single points, 7 runs (12 atoms): 15 to 329 s each on 16 vCPUs (AMD EPYC, Intel Xeon).", "r²SCAN+rVV10 band edges, 4 runs (6 to 12 atoms): 6 to 21 s each on 16 vCPUs (AMD EPYC).", "r²SCAN spin–orbit band edges, 2 runs (6 to 12 atoms): 20 to 69 s each on 16 vCPUs (AMD EPYC).", "HSE06 band edges, 2 runs (6 to 12 atoms): 37 to 80 s each on 16 vCPUs (AMD EPYC, Intel Xeon)."]}